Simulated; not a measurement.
{"formula": "Pd8InGa2", "space_group": "C2/m", "property": "Bader charges", "method": {"name": "r²SCAN, with Bader's analysis of the density", "program": "our DFT code", "known_error": "In our tests on over 100 crystals, our DFT code's and VASP's mean charges of an element differed by 0.01 e in the median, and by about 0.3 e at most, in perchlorates, where our DFT code's match a calculation with all the electrons."}, "notes": ["Sites are numbered by element in the order of the structure's list, and are given only where an element's atoms differ by 0.05 e or more.", "A Bader charge is not an oxidation state: in a salt it's usually smaller, and in an alloy it also counts how the atoms share the space.", "Our own script averages the atoms' charges, and gives any maximum of the density on a bond between two like atoms of a non-metal or metalloid to those atoms.", "Electrons between the atoms, as in an electride, count as an atom's unless the density has a maximum there."], "structure": {"cell": {"a": 13.875, "b": 4.06, "c": 6.33, "beta": 109.95}, "sites": [["Pd", "4i", 0.1026, 0, 0.474], ["Pd", "4i", 0.1786, 0, 0.9319], ["Pd", "4i", 0.3391, 0, 0.7639], ["Pd", "4i", 0.4611, 0, 0.2679], ["In", "2a", 0, 0, 0], ["Ga", "4i", 0.288, 0, 0.3349]], "relaxed_in": "r²SCAN", "starting_structure": "a calculated one from the Alexandria database"}, "values": {"mean_charges_e": {"Pd": -0.27, "In": 0.79, "Ga": 0.7}, "charges_of_unlike_sites_e": {"Pd1": -0.26, "Pd2": -0.28, "Pd3": -0.32, "Pd4": -0.25}, "mean_basin_volumes_Å3": {"Pd": 16.2, "In": 15.1, "Ga": 11.3}}, "ground_state": {"method": "r²SCAN", "program": "our DFT code", "energy_above_hull_meV_per_atom": 35, "magnetic_order": "none"}, "run_times": {"this_property": ["Our DFT code, r²SCAN single point with Bader charges (11 atoms, 560 k-points): 21 s on 16 vCPUs (AMD EPYC)."]}}